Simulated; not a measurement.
{"formula": "AgCu2F5", "space_group": "P2_1/m", "property": "Bader charges", "method": {"name": "r²SCAN+U (U = 3 eV on Cu), with Bader's analysis of the density", "program": "our DFT code", "known_error": "In our tests on over 100 crystals, our DFT code's and VASP's mean charges of an element differed by 0.01 e in the median, and by about 0.3 e at most, in perchlorates, where our DFT code's match a calculation with all the electrons."}, "notes": ["A Bader charge is not an oxidation state: in a salt it's usually smaller, and in an alloy it also counts how the atoms share the space.", "Our own script averages the atoms' charges, and gives any maximum of the density on a bond between two like atoms of a non-metal or metalloid to those atoms.", "The remaining notes are on the crystal's structure and ground state.", "In our tests on five chlorides and bromides, the gap in r²SCAN with a U was up to 1.5 eV too narrow. We have tested no fluoride, whose gap may be several eV too narrow.", "r²SCAN+U can choose the wrong magnetic order, or give one to a crystal that really has none.", "Where Cu is beyond divalent, the gap and the moments can be false: r²SCAN with a U gave both to LaCuO₃, whose films are paramagnetic metals (Wang et al., arXiv:2504.07369, 2025).", "With a U, an order of the d orbitals can distort a crystal far more than it really does."], "structure": {"cell": {"a": 3.143, "b": 12.121, "c": 5.374, "beta": 101.91}, "sites": [["Ag", "2e", 0.1332, 0.25, 0.1098], ["Cu", "4f", 0.1515, 0.599, 0.3811], ["F", "2e", 0.794, 0.25, 0.4924], ["F", "4f", 0.1618, 0.0642, 0.3561], ["F", "4f", 0.4924, 0.6266, 0.1409]], "relaxed_in": "r²SCAN+U (U = 3 eV on Cu)", "starting_structure": "a calculated one from the Alexandria database"}, "values": {"mean_charges_e": {"Ag": 0.82, "Cu": 1.42, "F": -0.73}, "mean_basin_volumes_Å3": {"Ag": 17.2, "Cu": 9.1, "F": 13.0}}, "ground_state": {"method": "r²SCAN+U", "program": "our DFT code", "energy_above_hull_meV_per_atom": 40, "magnetic_order": "antiferromagnetic"}, "notes_on_the_results": {"notes": ["The remaining notes are on the crystal's structure and ground state.", "The crystal's relaxation began in space group Cmcm with 16 atoms in the primitive cell, and didn't keep that symmetry."]}, "run_times": {"this_property": ["Our DFT code, r²SCAN+U single point with Bader charges (32 atoms, 96 k-points, spin-polarised): 2.5 min on 16 vCPUs (AMD EPYC)."]}}